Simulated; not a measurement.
{"formula": "Sr3GeSe4", "space_group": "Pmm2", "property": "large polarons", "method": {"name": "r²SCAN+rVV10, by Fröhlich's model and Feynman's solution of it, from the band masses, the Born charges and the vibrations at Γ, with the response to a field in r²SCAN", "program": "dft", "known_error": "In our tests on six simple semiconductors and halides, the electrons' coupling lay within 20% of the value that follows from measurements in five (listed by Devreese, arXiv:cond-mat/0004497) and was half of it in CuCl (whose measured phonon we took from memory), and holes, edges of d or f bands and compounds of Pb, Bi or Po weren't tested."}, "notes": ["Spin–orbit coupling is left out. Where an edge is made of the levels of Se, other than s levels, it can change that carrier's mass severalfold, and the other values change with the mass.", "Masses are in electron masses, at the polar phonons' energy from each band edge, and α is the Fröhlich coupling. The model leaves out short-range forces, which can trap a carrier whatever its α.", "Here k is in the reciprocal vectors of the cell that is given.", "The remaining notes are on the crystal's structure and ground state.", "The gap in r²SCAN+rVV10 is typically 20 to 30% too narrow, by our tests."], "caution": "Some of these results are doubtful; see the notes after them.", "structure": {"cell": {"a": 4.287, "b": 12.236, "c": 4.424}, "sites": [["Sr", "1a", 0, 0, 0], ["Sr", "2h", 0.5, 0.2553, 0.4967], ["Ge", "1b", 0, 0.5, 0.0299], ["Se", "1c", 0.5, 0, 0.4996], ["Se", "1d", 0.5, 0.5, 0.3894], ["Se", "2g", 0, 0.2581, 0.9977]], "relaxed_in": "r²SCAN+rVV10", "starting_structure": "a calculated one from the Open Quantum Materials Database"}, "values": {"electron_frohlich_coupling": 3.11, "electron_polaron_binding_meV": 56, "electron_polaron_mass_m_e": 1.4, "hole_frohlich_coupling": 3.45, "hole_polaron_binding_meV": 62, "hole_polaron_mass_m_e": null, "mean_longitudinal_polar_phonon_meV": 17}, "ground_state": {"method": "r²SCAN+rVV10", "program": "dft", "energy_above_hull_meV_per_atom": 69, "magnetic_order": "none"}, "notes_on_the_results": {"notes": ["ε∞ is 6.66 and ε₀ is 62.4, and 1/ε∞ − 1/ε₀, as a mean over directions, is 0.128. The longitudinal polar modes that screen most lie between 9 and 26 meV.", "Electrons, at a point near k = (0.04, 0, 0.5): the conductivity mass is 0.60, and α uses ⟨√m⟩² = 0.67. Summed over the polar modes, α is 3.11, and with a mean phonon of 17 meV the length √(ħ/2mω) is 18.1 Å. The polaron is bound by 56.3 meV, and its mass is 1.4. With the band's anisotropy, the coupling adds to the polaron's mass, to first order, as α = 3.82 would in a round band. By direction and band, the masses run from about 0.32 to 3.9 or more, so one mass stands for them only roughly.", "Holes, at a point near k = (0.08, 0.5, 0.5): the conductivity mass is 0.55, and α uses ⟨√m⟩² = 0.80. Summed over the polar modes, α is 3.45, and with a mean phonon of 17 meV the length √(ħ/2mω) is 16.7 Å. The polaron is bound by 62.0 meV, and its mass is 1.7. With the band's anisotropy, the coupling adds to the polaron's mass, to first order, as α = 4.87 would in a round band. By direction and band, the masses run from about 0.24 to 17 or more, so one mass stands for them only roughly. The band is no ellipsoid, and by a rough estimate its warping could change the polaron's mass by over a fifth. So the polaron's mass counts as no value.", "Each band within 0.12 eV of an edge is calculated out to 0.4 Å⁻¹ from it, and interpolated smoothly between the calculated directions. The conductivity mass is from the carriers' mean squared speed in those bands, by Boltzmann's weights. Their kT is set to two fifths of the phonons' energy, so that a parabolic band's current would be carried at that energy.", "For the coupling and the range of masses, a band is taken as a parabola in each direction, which understates α and the polaron's mass where it flattens further out. Where it doesn't reach the phonons' energy, the parabola is fitted where it comes nearest to that, and is rough. In the coupling, a split-off band counts by its Boltzmann factor at 300 K, or is left out if it's over 0.04 eV away and flat in some direction. A polaron's mass is the conductivity mass times the factor that Feynman's whole solution gives for the ellipsoid that best fits its band.", "With so narrow a calculated gap, ε∞ and a light band's mass can be far off, and the polarons' values with them.", "The remaining notes are on the crystal's structure and ground state.", "The crystal's relaxation began in space group Pm with 8 atoms in the primitive cell, and ended within 0.03 Å of the higher symmetry of space group Pmm2.", "Another structure of this formula, one from Alexandria in space group Pmn2_1, lies 19 meV per atom below the crystal."]}, "run_times": {"this_property": ["r²SCAN+rVV10 finite-difference Γ-point phonons with their ground state (8 atoms, 100 k-points): 4.5 min on 16 vCPUs (Intel Xeon).", "r²SCAN DFPT permittivity and Born charges with their ground state (8 atoms, 100 k-points, 528-point k-mesh for the density and further k-points of its own for the field's response): 3.0 min on 16 vCPUs (Intel Xeon).", "r²SCAN+rVV10 single point with band energies, 2 runs (8 atoms, 36 k-points, bands at 197 k-points): 12 to 17 s each on 16 vCPUs.", "r²SCAN+rVV10 single point with band energies, 4 runs (8 atoms, 36 k-points): from 17 s (bands at 1 k-point) to 25 s (bands at 10 k-points) on 4 vCPUs (Intel Xeon), summing to 84 s.", "r²SCAN+rVV10 single point with band energies (8 atoms, 36 k-points, bands at 394 k-points): 2.3 min on 4 vCPUs (Intel Xeon).", "Together these used 2.4 vCPU-hours."]}}